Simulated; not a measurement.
{"formula": "MgCoBO4", "space_group": "Pnma", "property": "point defect", "of": {"defect": "Mg on Co's site"}, "method": {"name": "r²SCAN supercell at one k-point, searched from several starting structures in PBEsol, relaxed in VASP, given its energies by single points in our DFT code, corrected for its size, and set against HSE06's band edges", "program": "VASP 6.6.1 for the supercells' structures, with our DFT code for their energies, our DFT code for the band edges and the permittivity, and pydefect 0.10.1 for the correction", "known_error": "This sort of defect wasn't checked systematically, but donors' levels deeper than 0.1 eV were 0.4 eV from measured ones on average, and anion vacancies' 0.6 eV, and localised holes were up to 0.8 eV too deep; formation energies were 0.5 eV off for Schottky and Frenkel pairs, nearly all in halides, and a like calculation of neutral oxygen vacancies was 0.8 eV off. All those tests but the oxygen vacancies' had VASP's energies for the supercells, and not our DFT code's. The cells weren't relaxed again in our DFT code, which would usually change the energies only slightly."}, "notes": ["Charges from +1 to −1 were calculated, in a supercell of 112 atoms whose images lie 10.3 Å apart. There, at one mean-value k-point, away from Γ, VASP relaxed eight defect structures with PBEsol, and then, with r²SCAN, the best at each charge that the defect held. A relaxation stops, often at its first step in the second functional, once it is predicted to gain under 4 meV more in the first or 8 meV in the second, and that gain is counted. One that runs out of steps may have up to 50 meV left. The size correction (after Kumagai and Oba) uses a static permittivity of 6.6 to 9.0 by axis.", "Only the nearest neighbours are listed, so longer bonds may be left out. The host's Co may turn high-spin beside a defect, which wasn't sought, so lower states may have been missed. HSE06 may make the gap of a non-magnetic compound of Co far too wide, as it does pyrite's by over 1 eV, so levels may lie nearer one edge or both than is given. The edges' error also passes into the formation energies of charged states, and of those with a shallow or localised carrier.", "The remaining notes are on the crystal's structure and ground state.", "The gap in r²SCAN is typically 20 to 30% too narrow, by our tests."], "caution": "Some of these results are doubtful; see the notes after them.", "structure": {"cell": {"a": 9.837, "b": 5.682, "c": 4.319}, "sites": [["Mg", "4c", 0.2264, 0.25, 0.4898], ["Co", "4a", 0, 0, 0], ["B", "4c", 0.414, 0.25, 0.9151], ["O", "4c", 0.0532, 0.25, 0.7426], ["O", "4c", 0.4173, 0.25, 0.2526], ["O", "8d", 0.1501, 0.5398, 0.2782]], "relaxed_in": "r²SCAN", "starting_structure": "a guess, made by putting other elements into another crystal's structure, and relaxing or resizing it with learned potentials"}, "values": {"host_band_gap_eV": 4.4, "stable_charges": [0, -1], "further_charges_may_be_stable": true, "transition_levels": [{"charges": "0/-1", "above_valence_band_eV": null, "below_conduction_band_eV": null}], "formation_energy_with_fermi_level_at_valence_band_top_eV": {"0": null, "-1": 2.94}, "formation_energy_with_fermi_level_in_mid_gap_eV": 0.74, "growth_for_these_energies": {"favours_the_defect": "most", "chemical_potentials_from_elements_at_0_K_eV": {"Mg": -4.94, "Co": -1.76}, "in_equilibrium_with": ["O₂ gas at 1000 K and 1 bar", "solid Mg₃(BO₃)₂ from the Materials Project", "solid MgCo₂O₄ from the Materials Project"]}, "opposite_growth": {"chemical_potentials_from_elements_at_0_K_eV": {"Mg": -4.85, "Co": -1.21}, "in_equilibrium_with": ["solid Mg₂B₂O₅ from the Materials Project", "solid Co₃O₄ from the Materials Project", "solid MgB₄O₇ from the Materials Project"], "adds_to_formation_energy_eV": 0.46}, "unpaired_electrons": {"0": 1, "-1": 0}}, "ground_state": {"method": "r²SCAN", "program": "our DFT code", "energy_above_hull_meV_per_atom": 0, "magnetic_order": "none"}, "notes_on_the_results": {"notes": ["Aligned by the mean electrostatic potential, HSE06's valence-band top lies 1.58 eV below r²SCAN's, and its conduction-band bottom 0.76 eV above r²SCAN's, whose gap is 2.07 eV with the supercell's settings. Unless it is said below, a deep level stays put while those edges move, so its depth changes by that edge's shift.", "The formation energies and levels are from single points in our DFT code with r²SCAN, at the same k-point, on the structures that VASP relaxed: the perfect cell's and the defect's at charges of +1, 0 and −1, and also as the trapped hole distorts it. The elements' energies are our DFT code's too, as the chemical potentials are. The structures, the spins, the orbitals that decide which states count and the relaxation that follows a capture are VASP's. So are r²SCAN's own gap and band edges above, and the energy by which the perfect crystal traps a carrier, which therefore compares only roughly with the energies here.", "At the level (0/−1) the hole is localised on a single Co (one with 6 O neighbours). Its energy is taken from the orbital that it empties, in the distorted cell with that orbital filled, since r²SCAN would spread it out, and moves with the valence-band top from r²SCAN to HSE06. It isn't known whether the defect can turn positive, since no starting structure put a second hole into the first one's distortion. It isn't clear whether one of its orbitals shifts with a band edge from r²SCAN to HSE06, which leaves its acceptor level (between 1.18 and 1.97 eV above the valence-band top) unsettled.", "At a charge of −1, it has 6 O at 1.95 to 2.05 Å, where Co had 6 O at 1.88 to 1.95 Å. At a charge of 0 the defect has the localised hole. 73% of its orbital is on one Co, with 9% on one O nearby. The Co's 6 bonds to O, of 1.87 to 1.96 Å, shorten by between 0.02 and 0.07 Å.", "At a charge of 0 the defect can capture an electron from the conduction-band bottom, which frees 3.22 eV. Its luminescence isn't settled, since its level (0/−1) turns on whether one of its orbitals moves with a band edge, which is in doubt, so these numbers are only for information. The atoms then move, by 0.8 amu^½ Å in mass-weighted distance, and give 0.57 eV to phonons, so the emission peaks at 2.65 eV. Of that relaxation, 0.23 eV is the correction for the cell's size, mostly for the ions' polarisation beyond it. The motion and its forces are only those within the cell. By the forces that set off that motion, the phonons' mean energy is 97 meV, and so the Huang–Rhys factor is 5.9. That makes the band 0.55 eV wide at half its height in the cold, and 0.56 eV at 300 K. The two states' parabolas cross 3.1 eV up, which is the classical barrier to capture without light. Any error in HSE06's gap passes into these energies.", "By this method a hole also traps itself in the perfect crystal, by 0.47 eV, so no more than the rest of its depth binds it to the defect.", "These numbers aren't settled, and are only for information. With the Fermi level at the valence-band top, the formation energy came out at 1.75 eV at a charge of 0. Counted from the valence-band top, the runs put the level (0/−1) at 1.19 eV.", "O₂ is taken as no richer than at 1000 K and 1 bar, and all else is at 0 K. With the Fermi level less than 1.46 eV below the conduction-band bottom its energy is below zero, so it would form until it had pushed the Fermi level back."]}, "run_times": {"this_property": ["Our DFT code, r²SCAN single point (28 atoms, 40 k-points): 10 s on 4 vCPUs (Intel Xeon).", "Our DFT code, HSE06 single point with band energies (28 atoms, 48 k-points, bands at 2 k-points): 2.0 min on 16 vCPUs (Intel Xeon).", "Our DFT code, r²SCAN single point with band energies (28 atoms, 105 k-points, bands at 4 k-points): 15 s on 4 vCPUs (Intel Xeon).", "Our DFT code, r²SCAN DFPT Γ-point phonons, permittivity and Born charges with their ground state (28 atoms, 60 k-points, further k-points of its own for the field's response): 1.7 min on 16 vCPUs (Intel Xeon).", "pydefect, finite-size charge corrections, 14 runs: 2 to 5 s each on 4 vCPUs (AMD EPYC), summing to 40 s.", "Our DFT code, r²SCAN single point, 5 runs (112 atoms, 1 k-point): from 41 s to 13 min (spin-polarised) on 4 vCPUs (Intel Xeon), summing to 18 min.", "Our DFT code, r²SCAN single point with band energies (28 atoms, 105 k-points, bands at 14 k-points): 34 s on 4 vCPUs (Intel Xeon).", "Its runs, timed or not, include those on the perfect crystal, and any on an element, but not those behind its hull of competing phases."]}}